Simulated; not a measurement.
{"step": "Si–H → bare Si + H in a nearby bond", "site": "a dangling bond on Si, backed by three Si", "place": "0.6 Å into the Si from interface 1, the upper (001) face of Si under HfO₂", "stack": "HfO₂ on Si(001)", "series": ["H that leaves one passivated site, to end in a nearby bond (at H111, a dangling bond on Si, backed by three Si) in a stack of HfO₂ on Si(001), by the charge", "the step X–H → bare X + H in a nearby bond (X is the site's own atom), at the dangling bonds in a stack of HfO₂ on Si(001)"], "model": "The clean cell has 237 atoms and is 10.9 × 10.9 Å in the plane. It repeats 17 Å of Si and 14 Å of amorphous HfO₂, with no vacuum. The cell is a periodic stack of 17 Å of Si(001), at its own r²SCAN lattice in the plane, and 14 Å of amorphous HfO₂, of about 10.0 g/cm³. The channel's two faces have 24 Si–O and 4 Si–H bonds, and 2 Si–Si between their own atoms. The film has just enough oxygen to close every shell. The learned potentials NEP89 and PET-MAD melted the film and cooled it over about 160 ps, with restraints that kept the faces' chosen bonds, the layers and a small dipole, and kept it from crystallising. It was chosen from several such quenches for a clean gap and a weak field in the channel, in r²SCAN. r²SCAN made and undid 24 defects in it, to let it settle, and relaxed its atoms and its period. A real interface has many local structures, and this is only one model.", "method": "Plane-wave PAW DFT in our DFT code, with waves that fade out about a cutoff of 510 eV and end at 561, the one k-point (¼, ¼, ¼) and 0.01 eV of Gaussian smearing. A model of springs sketched routes for this step, with its possible partners and the sides from which they meet. A learned potential followed those, and proposed 4 routes. The meta-GGA r²SCAN took a single point at each one's top, and relaxed the ends of each, with all atoms free in a fixed lattice. It ran a climbing-image nudged elastic band of five inner images on 3 of them, and the one with about the lowest top is given, with a preference for the named bonds and for low ends. The screened hybrid HSE06 then relaxed that route's ends and band again. The values in the double range-separated hybrid HISS are single points on HSE06's structures. The values in the GGA RPBE are single points on r²SCAN's structures. The periodic images of each stage's fitted dipole are removed by this study's own model of layered dielectrics. Every functional's start, top and end were solved with a search for lower electronic states. This is one step at one site of one model, and another mechanism can be lower. The energies have no vibrations, tunnelling or temperature.", "known_errors": "Against 10 measured activation energies of H₂'s reaction with dangling bonds and of the H's loss, with zero-point terms, HSE06 was 0.35 eV off on average (16% of their size). That missed our marks, but beat predicting no change between like cases. The others' mean misses were: HISS 0.36 eV (17%), r²SCAN 0.39 eV (18%). At the Si and Ge of a channel, its barriers counted from H₂ in the gas were on average 0.33 eV too low (21%), and its energies to free an H atom 0.48 eV too high (18%). Some of the measured barriers count from H₂ dissolved in the oxide, which could move that first error by 0.1 eV (6%) either way. Those are all in Si, SiGe, SiC or SiO₂, and no other material's, passivant's or step's energy was checked. In 162 cases drawn at random, a wider search from another seed found a top over 0.1 eV lower in r²SCAN for 11, by up to 1.05 eV (65% of its barrier). In 124 cases, VASP's r²SCAN barrier on the same structures differed by 0.01 eV on average (0.9%).", "notes": ["In r²SCAN another route's end, with the products placed otherwise, lies 0.35 eV under this one's, so the barrier from there is that much higher."], "conventions": "The reaction energy is the end's less the start's. Each is this route's own local minimum, with the reactants or the products side by side, and their lowest form can lie well under it. Atoms keep their numbers in the clean stack, but for added ones and the site's own H, which follow those, and z runs across the layers. Each near atom is given in one periodic image, so a bond may cross the cell's edge. An IAO charge is an atom's charge in our DFT code's intrinsic atomic orbitals.", "bonds_in_HSE06": {"broken": ["Si96–Si99", "Si100–H238"], "formed": ["Si96–H238", "Si99–H238"]}, "barrier_eV": {"HSE06": 2.4, "HISS": 2.67, "r²SCAN": 2.29, "RPBE": 2.15}, "reverse_barrier_eV": {"HSE06": 0.57, "HISS": 0.69, "r²SCAN": 0.54, "RPBE": 0.46}, "reaction_energy_eV": {"HSE06": 1.83, "HISS": 1.98, "r²SCAN": 1.75, "RPBE": 1.68}, "agreement_of_the_functionals": {"spread_of_the_barrier": "0.52 eV, or 22% of HSE06's barrier", "all_give_the_reaction_energy_one_sign": true}, "paths": {"HSE06": {"distance_along_it_angstrom": [0.0, 1.24, 2.4, 3.85, 4.74, 5.87, 7.4], "uncorrected_energy_eV": [0.0, 1.32, 1.4, 1.39, 1.52, 2.4, 1.83], "lengths_angstrom": {"Si96–Si99": [2.37, 2.36, 2.35, 2.37, 2.34, 2.72, 3.13], "Si96–H238": [4.64, 3.75, 3.09, 2.73, 2.76, 1.83, 1.55], "Si99–H238": [3.15, 2.05, 1.63, 1.82, 1.61, 1.58, 1.72], "Si100–H238": [1.48, 1.48, 1.67, 1.57, 1.65, 2.19, 3.48]}}, "r²SCAN": {"distance_along_it_angstrom": [0.0, 1.26, 2.31, 3.75, 4.04, 5.14, 6.6], "uncorrected_energy_eV": [0.0, 1.34, 1.34, 1.39, 1.39, 2.29, 1.75], "lengths_angstrom": {"Si96–Si99": [2.37, 2.36, 2.35, 2.37, 2.39, 2.72, 3.16], "Si96–H238": [4.64, 3.68, 3.09, 2.74, 2.59, 1.83, 1.56], "Si99–H238": [3.15, 2.03, 1.64, 1.82, 1.88, 1.58, 1.7], "Si100–H238": [1.48, 1.5, 1.66, 1.57, 1.56, 2.18, 3.41]}}}, "hydrogen's_vibrations_in_r²SCAN": {"moving_atoms_with_all_others_held": ["H238"], "harmonic_modes_per_cm": {"start": [574, 589, 2208], "top": ["393i", 572, 1623], "end": [418, 660, 1932]}, "zero_point_energy_to_add_eV": {"barrier": {"H": -0.073, "D": -0.052}, "reverse_barrier": {"H": -0.051, "D": -0.036}, "reaction_energy": {"H": -0.022, "D": -0.016}}}, "rates": {"about": "Estimates as (kT/h) exp(−barrier/kT), with any zero-point term above, and with no entropy or tunnelling. They are for atoms that already lie as at that end, so the supply of a reactant isn't in them. A barrier under 0.15 eV has none, nor has a path with no top between its ends, or an end that is held or that lies over a dip. The isotope ratio is from the harmonic partition functions of the modes above. An error of 0.1 eV is a factor of 18 at 125 °C, and of 6 at 400 °C.", "forward at 125 °C": {"log10_per_second": {"HSE06": -16.5, "HISS": -20.0, "r²SCAN": -15.1, "RPBE": -13.4}, "spread_in_decades": 6.6, "rate_over_that_with_D_for_every_moving_H": 2.1}, "forward at 400 °C": {"log10_per_second": {"HSE06": -4.3, "HISS": -6.3, "r²SCAN": -3.5, "RPBE": -2.4}, "spread_in_decades": 3.9, "rate_over_that_with_D_for_every_moving_H": 1.7}, "reverse at 125 °C": {"log10_per_second": {"HSE06": 6.3, "HISS": 4.8, "r²SCAN": 6.7, "RPBE": 7.7}, "spread_in_decades": 2.9, "rate_over_that_with_D_for_every_moving_H": 1.8}, "reverse at 400 °C": {"log10_per_second": {"HSE06": 9.3, "HISS": 8.4, "r²SCAN": 9.5, "RPBE": 10.1}, "spread_in_decades": 1.7, "rate_over_that_with_D_for_every_moving_H": 1.6}}, "electrons_in_HSE06": {"gap of Si, eV": 1.13, "start": {"iao_charges": {"H238": -0.07, "Si100": 0.05, "Si96": -0.14, "Si99": 0.63}}, "top": {"iao_charges": {"H238": -0.01, "Si100": -0.23, "Si96": -0.1, "Si99": 0.74}, "localised orbitals over the valence edge of Si": [{"eV": -0.02, "spin": "both", "filling": 1.0, "largest_shares": {"Si100": 0.26, "Si96": 0.05, "Si91": 0.04}}]}, "end": {"iao_charges": {"H238": -0.12, "Si100": -0.31, "Si96": 0.1, "Si99": 0.8}, "localised orbitals over the valence edge of Si": [{"eV": -0.05, "spin": "both", "filling": 1.0, "largest_shares": {"Si100": 0.38, "Si91": 0.06}}]}}, "ends_in_HSE06": {"start": [{"atom": "H238", "bonds_angstrom": {"Si100": 1.479}}, {"atom": "Si100", "bonds_angstrom": {"H238": 1.479, "Si91": 2.344, "Si92": 2.364, "Si99": 2.404}, "bond_angles_degrees": [106.0, 107.4, 108.7, 108.7, 111.8, 114.0]}, {"atom": "Si96", "bonds_angstrom": {"Si104": 2.318, "Si83": 2.345, "Si88": 2.36, "Si99": 2.366}, "bond_angles_degrees": [100.2, 100.4, 105.3, 110.8, 116.8, 121.1]}, {"atom": "Si99", "bonds_angstrom": {"O110": 1.613, "Si89": 2.352, "Si96": 2.366, "Si100": 2.404}, "bond_angles_degrees": [102.4, 104.3, 108.4, 111.2, 112.5, 117.0]}], "end": [{"atom": "H238", "bonds_angstrom": {"Si96": 1.55, "Si99": 1.72}, "bond_angles_degrees": [146.5]}, {"atom": "Si100", "bonds_angstrom": {"Si91": 2.359, "Si99": 2.372, "Si92": 2.391}, "bond_angles_degrees": [92.9, 104.0, 104.5]}, {"atom": "Si96", "bonds_angstrom": {"H238": 1.55, "Si104": 2.305, "Si83": 2.316, "Si88": 2.336}, "bond_angles_degrees": [103.9, 106.2, 107.1, 107.1, 111.8, 119.5]}, {"atom": "Si99", "bonds_angstrom": {"O110": 1.594, "H238": 1.72, "Si100": 2.372, "Si89": 2.376}, "bond_angles_degrees": [92.1, 94.9, 111.9, 115.5, 118.0, 118.8]}]}, "near_atoms_in_HSE06_angstrom": {"start": {"H238": [1.93, 0.91, 2.03], "Si99": [0.08, -1.27, 0.7], "Si96": [-1.67, -0.36, -0.61], "Si100": [1.73, 0.48, 0.63], "Si83": [-0.45, 1.02, -2.06], "Si91": [0.87, 2.29, -0.59], "O110": [-0.28, -1.71, 2.2], "Si89": [1.06, -3.03, -0.5], "O106": [-1.96, 2.36, 1.19], "Si104": [-3.03, 1.22, 0.42], "Si75": [0.99, -0.36, -3.29], "Si84": [2.4, -1.72, -1.93], "Si92": [3.67, -0.41, -0.39], "Si88": [-3.14, -1.76, -1.81], "O115": [-4.16, 0.54, 1.32], "Si80": [-1.79, 2.37, -3.43], "Hf146": [-1.02, -2.27, 3.95], "Si78": [-1.77, -3.07, -3.22], "O164": [1.43, 3.17, 3.53], "Si98": [2.66, -4.16, 0.87], "O192": [3.66, 0.77, 3.57], "Si79": [-4.51, -0.4, -3.21], "O210": [1.27, 0.52, 5.57], "Hf224": [3.43, 2.88, 3.7], "O112": [4.75, 2.78, 1.95], "Hf182": [3.09, -0.5, 5.13]}, "top, those over 0.1 Å from the start": {"H238": [0.0, 0.0, 0.0], "Si99": [0.37, -1.28, 0.86], "Si100": [1.89, 0.59, 0.92]}, "end, those over 0.1 Å from the start": {"H238": [-1.02, -0.94, 0.25], "Si99": [0.54, -1.18, 0.94], "Si96": [-1.86, -0.19, -0.82], "Si100": [1.95, 0.73, 0.96], "O110": [-0.09, -1.67, 2.32], "Si104": [-3.1, 1.32, 0.4]}}, "other_routes_in_r²SCAN": ["Its top lies 0.13 eV over the given one's.", "Its top lies 0.18 eV over the given one's."], "run_times": ["r²SCAN relaxation in our DFT code (237 atoms): 120 s on 16 vCPUs (AMD EPYC).", "r²SCAN single point with a search for lower states in our DFT code, 4 runs (237 atoms): 243 to 654 s each on 16 vCPUs (AMD EPYC).", "sketches of the reaction's routes from a model of springs: 4 s on 2 vCPUs (AMD EPYC).", "searches for saddles and their ends with a learned potential, and not DFT (237 atoms): 34 s on one shared H100.", "r²SCAN single point in our DFT code, 4 runs (237 atoms): 65 to 150 s each on 16 vCPUs (AMD EPYC, Intel Xeon).", "r²SCAN relaxation of a reaction's end in our DFT code, 8 runs (237 atoms): 130 to 299 s each on 16 vCPUs (AMD EPYC, Intel Xeon, Intel Xeon 6975P-C).", "r²SCAN elastic band in our DFT code, 3 runs (237 atoms): 976 to 1,721 s each on 16 vCPUs (AMD EPYC, Intel Xeon 6975P-C).", "HSE06 relaxation in our DFT code (237 atoms): 712 s on 16 vCPUs (AMD EPYC).", "HSE06 single point with a search for lower states in our DFT code, 4 runs (237 atoms): 1,194 to 3,013 s each on 32 vCPUs (AMD EPYC, Intel Xeon).", "HSE06 relaxation of a reaction's end in our DFT code, 2 runs (237 atoms): 789 to 977 s each on 16 vCPUs (Intel Xeon).", "HSE06 elastic band in our DFT code (237 atoms): 5,719 s on 32 vCPUs (AMD EPYC).", "HISS single point with a search for lower states in our DFT code, 4 runs (237 atoms): 1,365 to 2,877 s each on 32 vCPUs (AMD EPYC, Intel Xeon).", "RPBE single point with a search for lower states in our DFT code, 4 runs (237 atoms): 193 to 463 s each on 16 vCPUs (AMD EPYC, Intel Xeon, Intel Xeon 6975P-C).", "r²SCAN displacements of hydrogen in our DFT code, 3 runs (237 atoms): 251 to 509 s each on 16 vCPUs (AMD EPYC, Intel Xeon)."]}